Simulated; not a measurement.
{"formula": "B3AsO6", "space_group": "C2", "property": "electronic permittivity and Born charges", "method": {"name": "HSE06 perturbation theory, with the ions held, on the structure from r²SCAN", "program": "dft", "known_error": "In our tests of HSE06 on 19 crystals without moments, the electronic permittivity was typically 2% from the measured one, and at worst 35% too low."}, "notes": ["The indices and the reflectance, at normal incidence, hold well below the gap and above the vibrations, and the polarisability is by Clausius and Mossotti's relation. A single permittivity is a mean over directions, and the single index and the reflectance follow from the mean electronic permittivity. The principal indices are listed lowest first, and the birefringence is their spread.", "Tensors have x along a and y in the plane of a and b, and a Born tensor is that of the atom at its site's listed position, with a row for each direction of the field. An element's sites are numbered in the structure's order.", "The structure's stability wasn't tested in HSE06.", "The remaining notes are on the crystal's structure and ground state.", "The gap in r²SCAN is typically 20 to 30% too narrow, by our tests."], "structure": {"cell": {"a": 6.969, "b": 5.096, "c": 6.286, "beta": 105.82}, "sites": [["B", "2a", 0, 0, 0], ["B", "4c", 0.2457, 0.8395, 0.797], ["As", "2b", 0, 0.2132, 0.5], ["O", "4c", 0.0913, 0.1767, 0.1933], ["O", "4c", 0.1522, 0.8361, 0.9561], ["O", "4c", 0.1929, 0.9848, 0.6058]], "relaxed_in": "r²SCAN", "starting_structure": "a calculated one from the Alexandria database"}, "values": {"electronic_permittivity": 2.97, "refractive_index": 1.72, "principal_refractive_indices": [1.625, 1.691, 1.847], "birefringence": 0.222, "reflectance_below_the_gap": 0.071, "electronic_polarisability_Å3_per_formula_unit": 10.2, "electronic_permittivity_tensor": [[3.11, 0, -0.27], [0, 2.64, 0], [-0.27, 0, 3.17]], "born_charges_e": [{"site": "B1", "mean": 2.74, "tensor": [[2.62, 0, -0.05], [0, 2.45, 0], [-0.13, 0, 3.14]]}, {"site": "B2", "mean": 2.33, "tensor": [[2.5, -0.99, -0.14], [-0.82, 1.9, -0.54], [-0.73, -0.5, 2.58]]}, {"site": "As", "mean": 3.55, "tensor": [[3.94, 0, -0.84], [0, 2.74, 0], [-0.41, 0, 3.96]]}, {"site": "O1", "mean": -2.02, "tensor": [[-2.06, -0.66, 0.44], [-0.77, -1.51, -0.4], [0.38, -0.75, -2.5]]}, {"site": "O2", "mean": -1.7, "tensor": [[-2.1, 0.59, 0.65], [0.54, -1.23, -0.09], [0.95, -0.19, -1.77]]}, {"site": "O3", "mean": -1.75, "tensor": [[-1.62, 1.12, -0.52], [0.67, -1.76, 0.79], [-0.32, 1.05, -1.86]]}]}, "ground_state": {"method": "r²SCAN", "program": "dft", "energy_above_hull_meV_per_atom": 8, "magnetic_order": "none"}, "run_times": {"this_property": ["HSE06 single point (10 atoms, 30 k-points): 11 s on 16 vCPUs (AMD EPYC).", "HSE06 DFPT permittivity and Born charges with their ground state (10 atoms, 30 k-points, further k-points of its own for the field's response): 25 s on 16 vCPUs (AMD EPYC).", "Together these used 9.6 vCPU-minutes."]}}